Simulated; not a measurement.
{"formula": "C26H38Cl2N2O4Ru2", "space_group": "P-1", "property": "effective masses", "method": {"name": "r²SCAN+rVV10 without spin–orbit coupling or phonons, as the bare bands' conductivity masses, averaged over each edge's carriers at 300 K", "program": "The DFT code and BoltzTraP2 26.3.1"}, "notes": ["A carrier's mass is the harmonic mean over directions.", "The distance to the next band is the least at one k-point, among the states within 0.1 eV of the edge.", "A density-of-states mass gives the effective density of states at 300 K, and can lie under the conductivity mass where a band isn't parabolic.", "Values are capped at 50 mₑ. A heavier mass is only rough, and the interpolation's noise can make it far too light.", "Coordinates of k are in the reciprocal axes of the conventional cell.", "The remaining notes are on the crystal's structure and ground state.", "In a crystal of molecules, the gap in r²SCAN+rVV10 was typically 35 to 45% narrower than by G₀W₀ in our tests."], "values": {"electron_mass_mₑ": 6.1, "electron_masses_by_direction_mₑ": {"at 2° from [10−1]": 2.7, "at 24° from [1−10]": 11, "at 10° from [111]": 30}, "electron_density_of_states_mass_mₑ": 6.6, "effective_density_of_conduction_states_at_300_K_per_cm3": 4.2e+20, "conduction_bottom_at": "zone-boundary point k = (0.5, 0, 0.5)", "distance_to_the_next_conduction_band_eV": 0.04, "hole_mass_mₑ": 49, "hole_masses_by_direction_mₑ": {"at 6° from the normal to the bc plane": 32, "at 23° from b": "over 50", "at 4° from c": "over 50"}, "hole_density_of_states_mass_mₑ": 14, "effective_density_of_valence_states_at_300_K_per_cm3": 1.3e+21, "valence_top_at": "zone-boundary point k = (0, 0, 0.5)", "distance_to_the_next_valence_band_eV": 0.73}, "structure": {"cell": {"a": 8.332, "b": 9.388, "c": 10.225, "alpha": 71.55, "beta": 71.08, "gamma": 64.92}, "sites": [["N", "2i", 0.0521, 0.4818, 0.0492], ["H", "2i", 0.0374, 0.4615, 0.3547], ["H", "2i", 0.043, 0.0898, 0.315], ["H", "2i", 0.1115, 0.9821, 0.0854], ["H", "2i", 0.1199, 0.1241, 0.4413], ["H", "2i", 0.194, 0.029, 0.8111], ["H", "2i", 0.2133, 0.9322, 0.3988], ["H", "2i", 0.253, 0.5306, 0.5396], ["H", "2i", 0.2393, 0.4981, 0.7229], ["H", "2i", 0.3044, 0.2915, 0.4348], ["H", "2i", 0.3488, 0.4714, 0.2439], ["H", "2i", 0.3561, 0.0424, 0.1547], ["H", "2i", 0.3715, 0.1979, 0.732], ["H", "2i", 0.3778, 0.0949, 0.5366], ["H", "2i", 0.423, 0.0927, 0.2774], ["H", "2i", 0.4515, 0.4329, 0.6065], ["H", "2i", 0.4303, 0.8262, -0.0075], ["H", "2i", 0.4967, 0.7555, 0.1563], ["H", "2i", 0.4709, 0.3835, 0.9407], ["H", "2i", 0.521, 0.21, 0.4741], ["Ru", "2i", 0.0671, 0.6812, 0.0863], ["C", "2i", 0.0523, 0.5771, 0.3063], ["C", "2i", 0.0777, 0.1367, 0.7885], ["C", "2i", 0.0971, 0.8702, 0.1502], ["C", "2i", 0.1052, 0.2829, 0.7077], ["C", "2i", 0.1396, 0.3263, 0.0836], ["C", "2i", 0.1618, 0.0615, 0.3554], ["C", "2i", 0.2306, 0.5814, 0.2429], ["C", "2i", 0.2537, 0.7279, 0.1635], ["C", "2i", 0.2962, 0.2827, 0.6512], ["C", "2i", 0.3076, 0.1092, 0.2385], ["C", "2i", 0.3093, 0.4457, 0.6294], ["C", "2i", 0.3805, 0.2153, 0.5164], ["C", "2i", 0.438, 0.7316, 0.0876], ["O", "2i", 0.1359, 0.2226, 0.0299], ["O", "2i", 0.2408, 0.2796, 0.1784], ["Cl", "2i", 0.2633, 0.7048, 0.8504]], "relaxed_in": "r²SCAN+rVV10", "starting_structure": "a measured one from the Crystallography Open Database"}, "ground_state": {"method": "r²SCAN+rVV10", "program": "dft", "energy_above_hull_meV_per_atom": 161, "magnetic_order": "none"}, "notes_on_the_results": {"notes": ["Holes, whose edge lies at the zone-boundary point k = (0, 0, 0.5): 32.2 mₑ at 6° from the normal to the bc plane, 60 at 23° from b and 77 at 4° from c, with a harmonic mean of 49.3. Their density-of-states mass, with all bands and valleys, is 13.6 mₑ. At the edge's own wavevector, the next band lies 0.81 eV lower. Among the states within 0.1 eV of the edge, that vertical distance falls to about 0.73 eV."], "on_the_method": {"known_error": "We have no test on crystals of molecules or on bands as narrow as its electrons' and holes', whose masses depend strongly on the functional, and whose real carriers often hop as small polarons."}}, "run_times": {"this_property": ["r²SCAN+rVV10 single point with band energies, 6 runs (74 atoms, 18 k-points): from 7 s (bands at 2 k-points) to 74 s (bands at 320 k-points) on 16 vCPUs (AMD EPYC), summing to 3.6 min.", "BoltzTraP2, band interpolation and Boltzmann transport (74 atoms, 5 bands, 355 irreducible k-points): 5 s on 4 vCPUs (AMD EPYC).", "Together these used 58 vCPU-minutes."]}}